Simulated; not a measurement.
{"formula": "ZnBeGe2N4", "space_group": "I-4", "property": "point defect", "of": {"defect": "O on N's site"}, "method": {"name": "r²SCAN supercell at one k-point, searched from several starting structures in PBEsol, corrected for its size, and set against HSE06's band edges", "program": "VASP 6.6.1, with our DFT code for the band edges and the permittivity, and pydefect 0.10.1 for the correction"}, "notes": ["Charges from +1 to −1 were calculated, in a supercell of 80 atoms whose images lie 9.7 Å apart. There, at one mean-value k-point, away from Γ, VASP relaxed eleven defect structures with PBEsol, and then, with r²SCAN, the best at each charge that the defect held. A relaxation stops, often at its first step in the second functional, once it is predicted to gain under 4 meV more in the first or 8 meV in the second, and that gain is counted. One that runs out of steps may have up to 50 meV left. The size correction (after Kumagai and Oba) uses a static permittivity of 9.7 to 9.8 by axis.", "The remaining notes are on the crystal's structure and ground state.", "The gap in r²SCAN is typically 20 to 30% too narrow, by our tests."], "caution": "Some of these results are doubtful; see the notes after them.", "structure": {"cell": {"a": 4.352, "c": 8.648}, "sites": [["Zn", "2a", 0, 0, 0], ["Be", "2c", 0, 0.5, 0.25], ["Ge", "2b", 0, 0, 0.5], ["Ge", "2d", 0, 0.5, 0.75], ["N", "8g", 0.2286, 0.2429, 0.3658]], "relaxed_in": "r²SCAN", "starting_structure": "a calculated one from the Open Quantum Materials Database"}, "values": {"host_band_gap_eV": 3.83, "stable_charges": null, "transition_levels": [{"charges": "+1/0", "above_valence_band_eV": null, "below_conduction_band_eV": null}, {"charges": "0/-1", "above_valence_band_eV": null, "below_conduction_band_eV": null}], "formation_energy_with_fermi_level_at_valence_band_top_eV": {"+1": -0.48, "0": null, "-1": 5.96}, "formation_energy_with_fermi_level_in_mid_gap_eV": 1.43, "growth_for_these_energies": {"chemical_potentials_from_elements_at_0_K_eV": {"O": -4.24, "N": -0.67}, "in_equilibrium_with": ["the phases into which the crystal would decompose, in its place", "elemental Ge", "elemental Zn", "solid BeGeN₂ from the Materials Project", "solid ZnGeN₂ from the Materials Project", "solid BeO from the Materials Project"]}, "unpaired_electrons": {"+1": 0, "0": 1, "-1": 0}}, "ground_state": {"method": "r²SCAN", "program": "our DFT code", "energy_above_hull_meV_per_atom": 38, "magnetic_order": "none"}, "notes_on_the_results": {"notes": ["Aligned by the mean electrostatic potential, HSE06's valence-band top lies 0.63 eV below r²SCAN's, and its conduction-band bottom 0.23 eV above r²SCAN's, whose gap is 2.96 eV with the supercell's settings. Unless it is said below, a deep level stays put while those edges move, so its depth changes by that edge's shift.", "At a charge of +1, it has 1 Be at 1.87 Å, 2 Ge at 1.92 to 1.95 Å and 1 Zn at 2.12 Å, where N had 1 Be at 1.80 Å, 2 Ge at 1.87 Å and 1 Zn at 2.00 Å. At a charge of −1, it has 1 Be at 1.57 Å, 1 Ge at 1.86 Å and 1 Zn at 1.95 Å, where N had 1 Be at 1.80 Å, 2 Ge at 1.87 Å and 1 Zn at 2.00 Å (of which 1 Ge is now 2.56 Å away), and lies 0.7 Å off the site. At a charge of 0 the defect has the localised electron. 35% of its orbital is on one Ge, with 17% on one O and 27% in all on three N nearby. The Ge's 3 bonds to N, of 1.85 Å, lengthen by 0.06 Å, and its bond to O, of 1.95 Å, lengthens by 0.41 Å.", "By these energies the crystal can't form from N₂ at 1000 K and 1 bar (−1.03 eV for N), so, of the growths that its competing phases allow, the one that needs the least of that gas is taken, whether or not it is the best. These energies put the crystal 38 meV per atom above its competing phases of other formulas, so it is taken as level with them, which narrows the chemical potentials' range or fixes them.", "The following capture's numbers are only for information, and aren't settled, since the energy of one of its two charges isn't. At a charge of 0 the defect can capture a hole from the valence-band top, which frees 3.15 eV. The atoms then move, by 2.4 amu^½ Å in mass-weighted distance, and give 1.41 eV to phonons, so the emission peaks at 1.74 eV. Of that relaxation, 0.16 eV is the correction for the cell's size, mostly for the ions' polarisation beyond it. The motion and its forces are only those within the cell. By the forces that set off that motion, the phonons' mean energy is 53 meV, and so the Huang–Rhys factor is 27. That makes the band 0.64 eV wide at half its height in the cold, and 0.73 eV at 300 K. The two states' parabolas cross 0.54 eV up, which is the classical barrier to capture without light. Any error in HSE06's gap passes into these energies.", "At a charge of 0 the electron is loosely trapped. In our tests such ones came out up to 1.1 eV deeper than in HSE06, so that charge's energy and levels aren't settled.", "These numbers aren't settled, and are only for information. The charges that came out stable are +1, 0 and −1. With the Fermi level at the valence-band top, the formation energy came out at 2.67 eV at a charge of 0. A localised carrier's energy is from an orbital of the distorted cell without it, and moves with its band edge from r²SCAN to HSE06. Counted from the valence-band top, the runs put the level (+1/0) at 3.15 eV and the level (0/−1) at 3.29 eV.", "With the Fermi level less than 0.48 eV above the valence-band top its energy is below zero, so it would form until it had pushed the Fermi level back.", "Only the nearest neighbours are listed, so longer bonds may be left out. HSE06 often makes so wide a gap too narrow, by a few tenths of an eV or, in the widest, by over 2 eV, so levels may lie further from one edge or both than is given, and one just inside the true gap may be missed. The edges' error also passes into the formation energies of charged states, and of those with a shallow or localised carrier."], "on_the_method": {"known_error": "Twenty donors' levels were 0.15 eV from measured ones on average, but the seven deeper than 0.1 eV were 0.4 off and the worst 1.4; formation energies were 0.5 eV off for Schottky and Frenkel pairs, nearly all in halides, and a like calculation of neutral oxygen vacancies was 0.8 eV off."}}, "run_times": {"this_property": ["Our DFT code, r²SCAN single point (8 atoms, 128 k-points): 4 s on 4 vCPUs (AMD EPYC 9R45).", "Our DFT code, HSE06 single point (8 atoms, 128 k-points): 15 s on 16 vCPUs (AMD EPYC).", "Our DFT code, r²SCAN single point with band energies (8 atoms, 245 k-points, bands at 4 k-points): 8 s on 4 vCPUs (AMD EPYC).", "Our DFT code, r²SCAN DFPT Γ-point phonons, permittivity and Born charges with their ground state (8 atoms, 6×6×6 k-mesh, further k-points of its own for the field's response): 18 s on 16 vCPUs (AMD EPYC).", "pydefect, finite-size charge corrections, 15 runs: 2 to 3 s each on 4 vCPUs (AMD EPYC), summing to 34 s.", "Its runs, timed or not, include those on the perfect crystal, and any on an element, but not those behind its hull of competing phases."]}}